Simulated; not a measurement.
{"formula": "Hf2TiNi2Pd2As4", "space_group": "Pm", "property": "relaxed structure and formation energy", "method": {"name": "r²SCAN", "program": "dft", "known_error": "On compounds other than oxides and halides in our tests, it missed measured formation enthalpies by 0.06 eV per atom and volumes by 1.6% on average. Its competing phases and elements may have used any of our builds. Put on one zero, their energies agreed within 0.13 meV per atom in nine of ten, but about one magnetic run in fifty ended in another state."}, "notes": ["A learned potential took the relaxation's first steps, and DFT finished it. No distortion of lower symmetry was looked for, except any that an order of spins or orbitals brings, so the crystal may be unstable against one.", "The values with spin–orbit coupling rest on a further run, with no atom moved. All the others leave it out.", "The hull is built from a list of measured and predicted phases of these elements, in the same method. Most of those were relaxed by a learned potential and then loosely by DFT, which in a few left the potential's cell as it was.", "In our tests the cohesive energies of 22 transition metals missed by 0.4 eV per atom on average, and a compound carries its elements' errors in proportion.", "The states at the Fermi level are averaged over about 0.1 eV.", "A label such as Hf1 counts that element's sites, in the structure's order.", "The formation energy is relative to hcp Hf, ω-Ti (lower in r²SCAN than its usual form), ferromagnetic fcc Ni, fcc Pd (ferromagnetic in r²SCAN, unlike the real metal; the moments lower that metal by about 10 meV per Pd atom) and black As (not its usual form).", "Our list of phases has no other structure of this formula, so none was compared."], "values": {"formation_energy_eV_per_atom": -0.791, "energy_above_hull_meV_per_atom": 20, "cohesive_energy_eV_per_atom": 5.01, "band_gap_eV": 0.0, "states_at_fermi_level_per_eV_per_atom": 0.14, "unenhanced_sommerfeld_coefficient_mJ_per_K2_per_mol_of_atoms": 0.34, "density_g_per_cm3": 9.51, "volume_Å3_per_atom": 16.43, "magnetic_order": "none", "formation_energy_with_spin_orbit_eV_per_atom": -0.789, "band_gap_with_spin_orbit_eV": 0.0, "states_at_fermi_level_with_spin_orbit_per_eV_per_atom": 0.14, "dimensions_of_bonding": 3, "is_polar": true, "nearest_neighbours_Å": {"Ni–As": 2.33, "Pd–As": 2.51, "Hf–As": 2.65, "Ti–As": 2.65}, "neighbours": {"Hf1": "5 As (2 at 2.65, 1 at 2.66 and 2 at 2.79 Å), 3 Ni (1 at 2.85 and 2 at 2.91 Å), 3 Pd (2 at 2.91 and 1 at 3.17 Å) and 2 Ti at 3.29 and 3.39 Å [1 more As at 3.56 Å]", "Hf2": "5 As (1 at 2.69, 2 at 2.74 and 2 at 2.83 Å), 3 Pd (2 at 2.86 and 1 at 2.88 Å), 3 Ni (2 at 3.00 and 1 at 3.04 Å) and 2 Ti at 3.34 Å", "Ti": "5 As (1 at 2.65, 2 at 2.67 and 2 at 2.70 Å), 3 Pd (1 at 2.95 and 2 at 2.99 Å), 3 Ni (2 at 2.98 and 1 at 3.00 Å) and 4 Hf (1 at 3.29, 2 at 3.34 and 1 at 3.39 Å)", "Ni1": "4 As (3 at 2.34 and 1 at 2.43 Å), 2 Ni at 2.75 Å, 3 Hf (1 at 2.85 and 2 at 3.00 Å) and 1 Ti at 3.00 Å [NiAs₄ tetrahedron, angles 91 to 118°]", "Ni2": "4 As (2 at 2.33, 1 at 2.39 and 1 at 2.46 Å), 2 Ni at 2.75 Å, 3 Hf (2 at 2.91 and 1 at 3.04 Å) and 2 Ti at 2.98 Å [NiAs₄ tetrahedron, angles 99 to 115°]", "Pd1": "4 As (1 at 2.53, 2 at 2.57 and 1 at 2.79 Å), 2 Pd at 2.80 Å, 3 Hf (2 at 2.86 and 1 at 3.17 Å) and 1 Ti at 2.95 Å [PdAs₄ tetrahedron, uneven bonds, angles 95 to 119°]", "Pd2": "4 As (1 at 2.51, 2 at 2.59 and 1 at 2.63 Å), 2 Pd at 2.80 Å, 3 Hf (1 at 2.88 and 2 at 2.91 Å) and 2 Ti at 2.99 Å [PdAs₄ tetrahedron, angles 91 to 119°]", "As1": "1 Ni at 2.34 Å, 3 Pd (2 at 2.59 and 1 at 2.79 Å) and 3 Hf (1 at 2.66 and 2 at 2.83 Å)", "As2": "3 Ni (2 at 2.33 and 1 at 2.43 Å), 1 Pd at 2.53 Å, 1 Ti at 2.65 Å and 2 Hf at 2.74 Å", "As3": "3 Ni (2 at 2.34 and 1 at 2.46 Å), 1 Pd at 2.51 Å, 3 Hf (1 at 2.69 and 2 at 2.79 Å) and 2 Ti at 2.70 Å", "As4": "1 Ni at 2.39 Å, 3 Pd (2 at 2.57 and 1 at 2.63 Å), 2 Hf at 2.65 Å and 2 Ti at 2.67 Å"}, "shortest_distances_of_other_pairs_Å": {"Hf–Hf": 3.8, "Ti–Ti": 3.8}, "lowest_mixture_of_other_formulas": [{"formula": "Hf3Pd4As4", "space_group": "Pm", "share_of_atoms": 0.43, "formation_energy_eV_per_atom": -0.847, "structure_is_from": "OQMD"}, {"formula": "Ti3Ni4As4", "space_group": "Pm", "share_of_atoms": 0.333, "formation_energy_eV_per_atom": -0.76, "structure_is_from": "OQMD"}, {"formula": "Hf3Ni3As4", "space_group": "I-43d", "share_of_atoms": 0.199, "formation_energy_eV_per_atom": -0.851, "structure_is_from": "Alexandria"}, {"formula": "HfPd5As", "space_group": "P4/mmm", "share_of_atoms": 0.034, "formation_energy_eV_per_atom": -0.684, "structure_is_from": "Alexandria"}, {"formula": "NiPd2As2", "space_group": "Ibam", "share_of_atoms": 0.004, "formation_energy_eV_per_atom": -0.381, "structure_is_by_analogy": true}], "energy_above_that_mixture_meV_per_atom": 20}, "structure": {"cell": {"a": 6.372, "b": 3.804, "c": 7.459, "beta": 91.25}, "sites": [["Hf", "1a", 0, 0, 0], ["Hf", "1b", 0.44, 0.5, 0.499], ["Ti", "1a", 0.5048, 0, 0.8641], ["Ni", "1a", 0.1145, 0, 0.6326], ["Ni", "1b", 0.8308, 0.5, 0.7393], ["Pd", "1a", 0.6054, 0, 0.2521], ["Pd", "1b", 0.3173, 0.5, 0.1244], ["As", "1a", 0.178, 0, 0.3253], ["As", "1a", 0.7377, 0, 0.5743], ["As", "1b", 0.2116, 0.5, 0.7981], ["As", "1b", 0.7162, 0.5, 0.0421]], "relaxed_in": "r²SCAN", "before_relaxation": {"source": "a calculated one from the Open Quantum Materials Database", "space_group": "Pm", "cell": {"a": 6.375, "b": 3.83, "c": 7.516, "beta": 91.09}, "sites": [["Hf", "1a", 0, 0, 0], ["Hf", "1b", 0.4409, 0.5, 0.5018], ["Ti", "1a", 0.5058, 0, 0.8661], ["Ni", "1a", 0.1179, 0, 0.6342], ["Ni", "1b", 0.8309, 0.5, 0.7413], ["Pd", "1a", 0.6104, 0, 0.2552], ["Pd", "1b", 0.3166, 0.5, 0.13], ["As", "1a", 0.1727, 0, 0.3266], ["As", "1a", 0.739, 0, 0.5763], ["As", "1b", 0.2141, 0.5, 0.8023], ["As", "1b", 0.7154, 0.5, 0.0451]]}}, "notes_on_the_results": {"notes": ["Through its 5 As, Hf1 shares edges with 2 Hf, 2 Ti, 3 Ni and 3 Pd, and corners with 4 Hf (Hf–As–Hf 131 to 136°), 4 Ti, 3 Ni and 5 Pd. Through its 5 As, Hf2 shares edges with 2 Hf, 2 Ti, 3 Ni and 3 Pd, and corners with 4 Hf (Hf–As–Hf 131 to 136°), 5 Ni and 3 Pd. Through its 5 As, Ti shares edges with 4 Hf, 2 Ti, 3 Ni and 3 Pd, and corners with 4 Hf, 5 Ni and 3 Pd. Through its 4 As, Ni1 shares edges with 3 Hf, 1 Ti and 2 Ni, and corners with 5 Hf, 3 Ti, 2 Ni (Ni–As–Ni 109°) and 6 Pd. Through its 4 As, Ni2 shares edges with 3 Hf, 2 Ti and 2 Ni, and corners with 3 Hf, 2 Ti, 2 Ni (Ni–As–Ni 109°) and 6 Pd. Through its 4 As, Pd1 shares edges with 3 Hf, 1 Ti and 2 Pd, and corners with 3 Hf, 3 Ti, 6 Ni and 2 Pd (Pd–As–Pd 95°). Through its 4 As, Pd2 shares edges with 3 Hf, 2 Ti and 2 Pd, and corners with 5 Hf, 6 Ni and 2 Pd (Pd–As–Pd 94°).", "No lower state came from starting with parallel or opposed spins.", "It has no gap, as the valence and conduction bands overlap, by at least 0.42 eV.", "With spin–orbit coupling it has no gap, as the valence and conduction bands overlap by at least 0.40 eV. Without it there is none, as they overlap by at least 0.42 eV. The two overlaps come from different k-points, so a change in them needn't all be the coupling's."]}, "run_times": {"relaxation_and_ground_state": ["The learned potential PET-OMat, first guess at the structure, which DFT may not use (11 atoms): 8 s on 4 vCPUs (AMD EPYC).", "r²SCAN single point, 4 runs (11 atoms): from 19 s to 25 s (both of those: 192 k-points, light settings) on 4 vCPUs (AMD EPYC), summing to 92 s.", "r²SCAN single point, 8 runs: from 11 s (11 atoms, 192 k-points, spin-polarised, light settings) to 47 s (22 atoms, 96 k-points, spin-polarised, light settings) on 16 vCPUs, summing to 3.7 min.", "r²SCAN relaxation (11 atoms, 210 k-points, 6 steps): 22 s on 16 vCPUs (AMD EPYC).", "r²SCAN single point with band energies, 3 runs (11 atoms, 240 k-points): from 14 s (bands at 26 k-points) to 62 s (bands at 1,148 k-points) on 16 vCPUs (AMD EPYC), summing to 1.8 min.", "r²SCAN single point with density of states (11 atoms, 96 k-points, 768-point k-mesh for the density of states): 28 s on 16 vCPUs (AMD EPYC).", "r²SCAN+SOC single point with density of states (11 atoms, 96 k-points, 768-point k-mesh for the density of states): 82 s on 16 vCPUs (AMD EPYC).", "r²SCAN+SOC single point with band energies (11 atoms, 96 k-points, bands at 15 k-points): 29 s on 16 vCPUs (AMD EPYC).", "Together these used 2.3 vCPU-hours."]}}